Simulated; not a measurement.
{"formula": "RbK(OH)Cl", "space_group": "P2_1/m", "property": "Bader charges", "method": {"name": "r²SCAN, with Bader's analysis of the density", "program": "our DFT code", "known_error": "In our tests on over 100 crystals, our DFT code's and VASP's mean charges of an element differed by 0.01 e in the median, and by about 0.3 e at most, in perchlorates, where our DFT code's match a calculation with all the electrons."}, "notes": ["A Bader charge is not an oxidation state: in a salt it's usually smaller, and in an alloy it also counts how the atoms share the space.", "Our own script averages the atoms' charges, and gives any maximum of the density on a bond between two like atoms of a non-metal or metalloid to those atoms.", "The remaining notes are on the crystal's structure and ground state.", "The gap in r²SCAN is typically 20 to 30% too narrow, by our tests."], "structure": {"cell": {"a": 6.412, "b": 4.323, "c": 8.399, "beta": 106.09}, "sites": [["Rb", "2e", 0.2298, 0.25, 0.4534], ["K", "2e", 0.2106, 0.25, 0.8863], ["O", "2e", 0.7979, 0.25, 0.3234], ["H", "2e", 0.6432, 0.25, 0.2735], ["Cl", "2e", 0.6892, 0.25, 0.8242]], "relaxed_in": "r²SCAN", "starting_structure": "a calculated one from the Open Quantum Materials Database"}, "values": {"mean_charges_e": {"Rb": 0.85, "K": 0.85, "O": -1.34, "H": 0.49, "Cl": -0.85}, "mean_basin_volumes_Å3": {"Rb": 27.4, "K": 21.6, "O": 20.8, "H": 3.8, "Cl": 37.8}}, "ground_state": {"method": "r²SCAN", "program": "our DFT code", "energy_above_hull_meV_per_atom": 19, "magnetic_order": "none"}, "run_times": {"this_property": ["Our DFT code, r²SCAN single point with Bader charges (10 atoms, 168 k-points): 17 s on 4 vCPUs (Intel Xeon)."]}}